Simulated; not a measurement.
{"formula": "Pb2SeBr2", "space_group": "R-3m", "property": "refractive index and optical absorption", "method": {"name": "r²SCAN with spin–orbit coupling, by independent particles, with the shift that would give HSE06's gap without the coupling, and without excitons, local fields or phonons", "program": "dft", "known_error": "In our tests it missed 15 measured gaps of compounds of Tl, Pb or Bi by 0.4 eV on average, mostly too low, and eight refractive indices were 4% too high."}, "notes": ["Each transition is smeared by 0.1 eV, which limits how well an onset is placed.", "Local fields would lower the index and the absorption most for light polarised perpendicular to its layers. In our tests on four layered semiconductors, that index less the one within the layers was 0.2 to 0.6 too high, so a large birefringence may be half the real one, and a small one many times too small or of the wrong sign.", "In our tests on five halides of Tl or Pb, HSE06's gap with the coupling was 0.4 to 1.0 eV narrower than the measured one.", "The remaining notes are on the crystal's structure and ground state.", "Without spin–orbit coupling, the gap in r²SCAN+rVV10 of a compound of Pb, Bi or Po can be far wider than the real one, as it is in PbTe and Bi₂Te₃.", "With spin–orbit coupling a gap in r²SCAN+rVV10 is usually too narrow, so it needn't be nearer the real one than the gap without."], "caution": "Some of these results are doubtful; see the notes after them.", "structure": {"cell": {"a": 4.362, "c": 29.621}, "sites": [["Pb", "6c", 0, 0, 0.3934], ["Se", "3a", 0, 0, 0], ["Br", "6c", 0, 0, 0.2161]], "relaxed_in": "r²SCAN+rVV10", "starting_structure": "a calculated one from the Alexandria database"}, "values": {"refractive_index_at_long_wavelengths": 2.88, "electronic_permittivity": 8.32, "refractive_index_at_589_nm": 3.41, "refractive_index_at_589_nm_by_polarisation": {"across c": 3.48, "along c": 3.28}, "birefringence_at_long_wavelengths": 0.137, "birefringence_at_589_nm": 0.2, "abbe_number": null, "onset_of_direct_absorption_at_1_per_μm_eV": 1.59, "onset_above_band_gap_eV": 0.13, "onset_of_direct_absorption_at_10_per_μm_eV": 2.42, "direct_absorption_at_589_nm_per_μm": 2.7, "efficiency_of_an_ideal_solar_cell_0.5_μm_thick_by_direct_absorption_percent": 27.6}, "ground_state": {"method": "r²SCAN+rVV10", "program": "dft", "energy_above_hull_meV_per_atom": 34, "magnetic_order": "none"}, "notes_on_the_results": {"notes": ["Every transition is moved up by 0.26 eV, which without the coupling would make the least direct gap 2.00 eV, as in HSE06. The coupling narrows r²SCAN's least direct gap by 0.54 eV, to 1.20 eV, which the shift makes 1.46 eV. It narrows r²SCAN's band gap by 0.54 eV, and the same change turns the 2.00 eV in HSE06 into 1.46 eV.", "The absorption at 589 nm is rough: near that height above the edge, a sum on this k-mesh without the coupling is up to 40% off the converged absorption. The absorption that is given below without the coupling is the converged one.", "Some polarisation reaches 1 per μm at 1.55 eV, and at 2.04 eV all of them do, a spread of 0.49 eV. By axis, it is first reached at 1.55 eV across c and 2.04 eV along c.", "Up to 8 eV, the mean ε₂, smoothed by 0.1 eV, has a peak of 16 at 3.7 eV.", "Light of 589 nm lies above the direct gap, so the index there is the real part of a complex one, which we haven't tested and which can change fast with the wavelength. The mean index rises by 0.6242 from 656 to 486 nm, for an Abbe number of 3.9, which doesn't count, since the crystal absorbs at or near those wavelengths.", "Sunlight (AM1.5G) offers 30.4 mA/cm² above the band gap of 1.46 eV, of which a film 500 nm thick on a mirror, with no reflection at its front, absorbs 25.9. With only the radiative loss of a perfect absorber with that gap, a film's efficiency would be 27.6%.", "Without the coupling, by the same functional and shift, absorption would reach 1 per μm at 2.57 eV, which is 0.57 eV above its band gap of 2.00 eV; the spread between polarisations would be 0.50 eV; at 589 nm the absorption would be 0.24 per μm and the index 3.05; a film's efficiency would be 12.4%."]}, "run_times": {"this_property": ["r²SCAN single point, 2 runs (5 atoms): 4 s (64 k-points) and 6 s (338 k-points) on 4 vCPUs (Intel Xeon).", "r²SCAN single point with band energies, 2 runs (5 atoms, 64 k-points): 5 s (bands at 48 k-points) and 7 s (bands at 7 k-points) on 4 vCPUs (Intel Xeon).", "HSE06 single point with band energies (5 atoms, 64 k-points, bands at 4 k-points): 11 s on 16 vCPUs (AMD EPYC).", "r²SCAN+SOC single point with band energies (5 atoms, 64 k-points, with a search for the band edges over many further k-points): 5 s on 16 vCPUs (Intel Xeon).", "r²SCAN+SOC single point with independent-particle optics (5 atoms, 100 k-points, 12,500-point k-mesh for the optics, 116 bands): 8.3 min on 16 vCPUs (Intel Xeon).", "r²SCAN single point with independent-particle optics (5 atoms, 100 k-points, 12,500-point k-mesh for the optics, 58 bands): 59 s on 16 vCPUs (Intel Xeon).", "r²SCAN single point with independent-particle optics (5 atoms, 100 k-points, 58 bands, k·p interpolation between the k-points): 38 s on 4 vCPUs (Intel Xeon).", "Together these used 2.6 vCPU-hours."]}}